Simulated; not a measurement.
{"formula": "AgPuO4", "space_group": "C2/m", "property": "Bader charges", "method": {"name": "r²SCAN+U (U = 1 eV on Pu), with Bader's analysis of the density", "program": "our DFT code", "known_error": "In our tests on over 100 crystals, our DFT code's and VASP's mean charges of an element differed by 0.01 e in the median, and by about 0.3 e at most, in perchlorates, where our DFT code's match a calculation with all the electrons."}, "notes": ["Sites are numbered by element in the order of the structure's list, and are given only where an element's atoms differ by 0.05 e or more.", "A Bader charge is not an oxidation state: in a salt it's usually smaller, and in an alloy it also counts how the atoms share the space.", "Our own script averages the atoms' charges, and gives any maximum of the density on a bond between two like atoms of a non-metal or metalloid to those atoms.", "Electrons between the atoms, as in an electride, count as an atom's unless the density has a maximum there.", "The values leave out spin–orbit coupling.", "The remaining notes are on the crystal's structure and ground state.", "An order of f orbitals can distort a crystal far more here than it really does.", "r²SCAN+U can choose the wrong magnetic order, or give one to a crystal that really has none."], "caution": "The crystal's structure or ground state is in some doubt; see the notes after the results.", "structure": {"cell": {"a": 6.769, "b": 7.027, "c": 3.522, "beta": 91.5}, "sites": [["Ag", "2a", 0, 0, 0], ["Pu", "2d", 0, 0.5, 0.5], ["O", "4h", 0, 0.2385, 0.5], ["O", "4i", 0.3092, 0, 0.0044]], "relaxed_in": "r²SCAN+U (U = 1 eV on Pu)", "starting_structure": "a calculated one from the Alexandria database"}, "values": {"mean_charges_e": {"Ag": 1.02, "Pu": 2.71, "O": -0.93}, "charges_of_unlike_sites_e": {"O1": -0.87, "O2": -1.0}, "mean_basin_volumes_Å3": {"Ag": 15.8, "Pu": 14.3, "O": 13.4}}, "ground_state": {"method": "r²SCAN+U", "program": "our DFT code", "energy_above_hull_meV_per_atom": 138, "magnetic_order": "antiferromagnetic"}, "notes_on_the_results": {"notes": ["The remaining notes are on the crystal's structure and ground state.", "The ground state's moments on plutonium are the spins alone, without the orbital moments that spin–orbit coupling brings. The real moments on plutonium, and their order, may be quite different, or they may vanish.", "The crystal comes out as a metal with its U, which suits insulators: a U favours moments, and an order of charges or orbitals that would open a gap can be missed.", "Spin–orbit coupling takes the ground state's density of states at the Fermi level from 0.16 to 0.19 per eV per atom."]}, "run_times": {"this_property": ["Our DFT code, r²SCAN+U single point with Bader charges (24 atoms, 250 k-points, spin-polarised): 91 s on 16 vCPUs (Intel Xeon)."]}}